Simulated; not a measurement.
{"formula": "BaBrCl", "space_group": "Pnma", "property": "refractive index and optical absorption", "method": {"name": "r²SCAN+rVV10 by independent particles, moved to HSE06's gap, without excitons, local fields, phonons or spin–orbit coupling", "program": "dft", "known_error": "In our tests on 54 crystals with direct gaps over 1.2 eV, it missed the refractive index measured below the gap by 3% on average, while Abbe numbers were about a quarter too high, and absorption near the edge was often only half the measured."}, "notes": ["The onsets rest on HSE06's gap, which is too narrow in such halides, and leave out excitons, which lower a real edge and so take back part of that error. In our tests on five, that gap lay from 1.5 eV under the measured edge of absorption to 0.3 above it.", "The remaining notes are on the crystal's structure and ground state.", "The gap of a halide in r²SCAN+rVV10 is typically 25 to 35% too narrow, by our tests."], "caution": "Some of these results are doubtful; see the notes after them.", "values": {"refractive_index_at_long_wavelengths": 1.8, "electronic_permittivity": 3.25, "refractive_index_at_589_nm": 1.83, "refractive_index_at_589_nm_by_polarisation": {"along a": 1.83, "along b": 1.83, "along c": 1.84}, "birefringence_at_long_wavelengths": 0.014, "birefringence_at_589_nm": 0.015, "abbe_number": 39, "onset_of_direct_absorption_at_1_per_μm_eV": 6.43, "onset_above_band_gap_eV": 0.47, "onset_of_direct_absorption_at_10_per_μm_eV": 6.61, "direct_absorption_at_589_nm_per_μm": 0, "efficiency_of_an_ideal_solar_cell_0.5_μm_thick_by_direct_absorption_percent": 0.0}, "structure": {"cell": {"a": 7.928, "b": 4.918, "c": 9.944}, "sites": [["Ba", "4c", 0.23, 0.25, 0.1059], ["Br", "4c", 0.1432, 0.25, 0.4202], ["Cl", "4c", 0.5156, 0.25, 0.661]], "relaxed_in": "r²SCAN+rVV10", "starting_structure": "a calculated one from the Materials Project"}, "ground_state": {"method": "r²SCAN+rVV10", "program": "dft", "energy_above_hull_meV_per_atom": 82, "magnetic_order": "none"}, "notes_on_the_results": {"notes": ["Every transition is moved up by 0.76 eV, which makes the least direct gap 6.03 eV, as in HSE06. The band gap in HSE06 is 5.97 eV, and without phonons nothing is absorbed between the two.", "The transition across r²SCAN+rVV10's least direct gap, at Γ, is forbidden or nearly so: its Kane energy 2|p|²/m is under 0.01 eV. The first transition at that point whose mean Kane energy is 1 eV or more lies 0.39 eV higher.", "Direct absorption that is under 1 per μm, but can still matter in a thick piece, begins at the least direct gap of 6.03 eV.", "The polarisations' onsets lie close together: their spread, from where one reaches 1 per μm to where all do, is 0.07 eV.", "Up to 13 eV, the mean ε₂, smoothed, has peaks of 6.7 at 8.1 eV and 3.1 at 10.6 eV.", "Spin–orbit coupling, which is left out, narrows the band gap by 0.08 eV, and may move the onsets by as much.", "The remaining notes are on the crystal's structure and ground state.", "The crystal lies 82 meV per atom above another structure of this formula, one from the Materials Project in space group Pnma too but with its atoms arranged differently."]}, "run_times": {"this_property": ["HSE06 single point with band energies (12 atoms, 16 k-points, bands at 5 k-points): 23 s on 16 vCPUs (AMD EPYC).", "r²SCAN+rVV10 single point with independent-particle optics, 2 runs (12 atoms, 54 k-points): 30 s (1 k-point for the optics, 57 empty bands) and 13 min (88 empty bands) on 4 vCPUs (AMD EPYC).", "Together these used 61 vCPU-minutes."]}}